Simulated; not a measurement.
{"formula": "Mg4Pt3Au", "space_group": "P4/mmm", "property": "electric field gradients and quadrupole couplings", "method": {"name": "r²SCAN", "program": "dft", "known_error": "These runs use's own PAW data, which differ from the ground state's."}, "notes": ["The gradients are for atoms at rest. Vzz is the tensor's principal value of largest size. A coupling is the size of eQVzz/h, for the isotope's tabulated quadrupole moment Q (Stone, IAEA, INDC(NDS)-0833, 2021). A site's number counts its element's sites in the structure's order.", "Spin–orbit coupling is left out, which can move the gradients at and beside Pt and Au. In our tests it moved some heavy elements' by next to nothing, and Bi's in Bi₂Se₃ by over half."], "values": {"sites": {"Mg1": {"Vzz_1e21_V_per_m2": -0.47, "asymmetry": 0.0, "isotope": "25Mg", "quadrupole_coupling_size_MHz": 2.26, "highest_NQR_line_MHz": 0.679}, "Mg2": {"Vzz_1e21_V_per_m2": -0.19, "asymmetry": 0.0, "isotope": "25Mg", "quadrupole_coupling_size_MHz": 0.897, "highest_NQR_line_MHz": 0.269}, "Pt1": {"Vzz_1e21_V_per_m2": 14.7, "asymmetry": 0.0}, "Pt2": {"Vzz_1e21_V_per_m2": 15.0, "asymmetry": 0.0}, "Au": {"Vzz_1e21_V_per_m2": 9.97, "asymmetry": 0.0, "Vzz_axis": "along c", "isotope": "197Au", "quadrupole_coupling_size_MHz": 132, "highest_NQR_line_MHz": 66.0}}}, "structure": {"cell": {"a": 3.018, "c": 14.001}, "sites": [["Mg", "2g", 0, 0, 0.1217], ["Mg", "2g", 0, 0, 0.3648], ["Pt", "1c", 0.5, 0.5, 0], ["Pt", "2h", 0.5, 0.5, 0.2449], ["Au", "1d", 0.5, 0.5, 0.5]], "relaxed_in": "r²SCAN", "starting_structure": "a guess, made by putting other elements into another crystal's structure, and relaxing or resizing it with learned potentials"}, "ground_state": {"method": "r²SCAN", "program": "dft", "energy_above_hull_meV_per_atom": 7, "magnetic_order": "none"}, "notes_on_the_results": {"notes": ["By Löwdin's projections in the DFT code, Au's d orbitals hold 9.82 electrons, and dxy + dx²−y² − (dxz + dyz)/2 − dz² is −0.01, with z along the axis of Vzz. These counts move charge from anions to cations, so they compare only between sites with like neighbours, and to about 0.03 electron. A positive imbalance makes Vzz more positive, but uneven p orbitals, which aren't counted, often outweigh it.", "The gradient at Pt1 and Pt2 is what is left of large parts that cancel.", "The gradient at Au is less sure than the known error says. Those of linear gold(I) were 11 to 38% too small, and those of square-planar gold(III) up to 1.9 mm/s off, most of all where the measured one is near zero.", "At Mg1, Mg2, Pt1 and Pt2, a coarser mesh of k-points may change the gradient by up to a quarter, or by 0.04 × 10²¹ V/m² where it is small.", "We haven't compared a gradient at Pt1 and Pt2 with measurement, so the known error doesn't cover it."]}, "run_times": {"this_property": ["r²SCAN single point with electric field gradients (8 atoms, 2,888 k-points): 68 s on 4 vCPUs (Intel Xeon).", "r²SCAN single point with electric field gradients on a coarser k-mesh as a check (8 atoms, 1,452 k-points): 69 s on 4 vCPUs (Intel Xeon).", "r²SCAN single point (8 atoms, 676 k-points): 19 s on 4 vCPUs (AMD EPYC).", "Together these used 10 vCPU-minutes."]}}